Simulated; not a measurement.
{"formula": "Rb3La2YO6", "space_group": "C2/m", "property": "spin–orbit splittings at the band edges", "method": {"name": "r²SCAN with spin–orbit coupling", "program": "dft", "known_error": "In our tests on 11 semiconductors with no atom heavier than tellurium, r²SCAN's split-off energies were typically 5% under the measured ones (in Carrier and Wei, arXiv:cond-mat/0403409), while its gaps are usually too narrow, and its spin splittings have had only one test against measurement (Sakano et al., arXiv:1205.3005)."}, "notes": ["The bands, and so the gap, were made self-consistent with spin–orbit coupling, with no atom moved.", "The crystal has an inversion, which with time reversal keeps every level twofold, so no band's spins are split.", "Coordinates of k are in the reciprocal axes of the conventional cell.", "The remaining notes are on the crystal's structure and ground state.", "The gap in r²SCAN is typically 20 to 30% too narrow, by our tests."], "values": {"r²SCAN_gap_without_the_coupling_eV": 3.86, "r²SCAN_gap_with_the_coupling_eV": 3.84, "valence_top_at": "near k = (0.08, 0, 0.21)", "conduction_bottom_at": "zone-boundary point k = (0, 1, 0)", "valence_spin_splitting_meV": 0, "valence_spin_splitting_coefficient_α_eV_Å": 0, "conduction_spin_splitting_meV": 0, "conduction_spin_splitting_coefficient_α_eV_Å": 0}, "structure": {"cell": {"a": 6.324, "b": 10.953, "c": 6.862, "beta": 107.87}, "sites": [["Rb", "2a", 0, 0, 0], ["Rb", "4g", 0, 0.3355, 0], ["La", "4h", 0, 0.1668, 0.5], ["Y", "2d", 0, 0.5, 0.5], ["O", "4i", 0.2418, 0, 0.6802], ["O", "8j", 0.2191, 0.3409, 0.6802]], "relaxed_in": "r²SCAN", "starting_structure": "a calculated one from the Alexandria database"}, "ground_state": {"method": "r²SCAN", "program": "dft", "energy_above_hull_meV_per_atom": 8, "magnetic_order": "none"}, "notes_on_the_results": {"notes": ["Without the coupling, neither edge is a threefold level that lies clear of the other bands, so no split-off energy is given."]}, "run_times": {"this_property": ["r²SCAN+SOC single point with band energies (12 atoms, 45 k-points, with a search for the band edges over many further k-points): 20 s on 16 vCPUs (Intel Xeon)."]}}